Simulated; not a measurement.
{"formula": "CaZnSi2O6", "space_group": "C2/c", "property": "point defect", "of": {"defect": "interstitial H"}, "method": {"name": "HSE06 supercell at one k-point, with the atoms held where r²SCAN left them after a search in PBEsol, and corrected for its size", "program": "VASP 6.6.1, with our DFT code for the band gap and the permittivities, and pydefect 0.10.1 for the correction", "known_error": "Hydrogen's levels were 0.09 eV from measured ones on average in eight semiconductors, though in wide gaps it came out deep where a shallow state is also seen."}, "notes": ["Charges from +1 to −1 were calculated, in a supercell of 80 atoms whose images lie 9.8 Å apart. There, at one mean-value k-point, away from Γ, VASP relaxed twelve defect structures with PBEsol, and then, with r²SCAN, the best at each charge that the defect held. A relaxation stops, often at its first step in the second functional, once it is predicted to gain under 4 meV more in the first or 8 meV in the second, and that gain is counted. One that runs out of steps may have up to 50 meV left. The size correction (after Kumagai and Oba) uses a static permittivity of 8.1 to 10.8 by axis.", "Only its likeliest places were calculated, so a lower one may have been missed. Only the nearest neighbours are listed, so longer bonds may be left out.", "The remaining notes are on the crystal's structure and ground state.", "The gap in r²SCAN is typically 20 to 30% too narrow, by our tests."], "caution": "Some of these results are doubtful; see the notes after them.", "structure": {"cell": {"a": 9.815, "b": 8.95, "c": 5.256, "beta": 105.93}, "sites": [["Ca", "4e", 0, 0.2009, 0.25], ["Zn", "4e", 0, 0.5943, 0.25], ["Si", "8f", 0.2136, 0.0927, 0.7699], ["O", "8f", 0.1164, 0.4111, 0.1439], ["O", "8f", 0.1396, 0.2492, 0.6775], ["O", "8f", 0.1499, 0.0186, 0.005]], "relaxed_in": "r²SCAN", "starting_structure": "a measured one from the Crystallography Open Database"}, "values": {"host_band_gap_eV": 6.17, "stable_charges": [1, -1], "transition_levels": [{"charges": "+1/-1", "above_valence_band_eV": 4.51, "below_conduction_band_eV": 1.66}]}, "ground_state": {"method": "r²SCAN", "program": "our DFT code", "energy_above_hull_meV_per_atom": 10, "magnetic_order": "none"}, "notes_on_the_results": {"notes": ["VASP then ran HSE06 on four of the defect's structures and on the perfect cell, with the atoms held. Those are the states that were stable in r²SCAN or might become so, and the hybrid hasn't tested any other charge. The valence-band top is the perfect cell's highest level, moved by r²SCAN's step from its k-point to the true top, and the gap of 6.2 eV is HSE06's by our DFT code.", "As the Fermi level rises through the gap, the defect's charge goes from +1 to −1. (+1/−1) lies 4.51 eV above the valence-band top and 1.66 eV below the conduction-band bottom. It takes more than one electron at once (negative U), and there the charge 0 lies 1.17 eV higher.", "Counting from the valence-band top, the study from r²SCAN's energies, in the same gap, has (+1/−1) at 4.41 eV.", "At a charge of +1, it has 1 O at 0.98 Å. At a charge of −1, it has 2 Si at 1.59 to 1.63 Å.", "HSE06 often makes so wide a gap too narrow, by a few tenths of an eV or, in the widest, by over 2 eV, so levels may lie further from one edge or both than is given, and one just inside the true gap may be missed."]}, "run_times": {"this_property": ["Our DFT code, r²SCAN single point (20 atoms, 45 k-points): 12 s on 4 vCPUs (AMD EPYC).", "Our DFT code, HSE06 single point with band energies (20 atoms, 30 k-points, bands at 2 k-points): 49 s on 16 vCPUs (AMD EPYC).", "Our DFT code, r²SCAN single point with band energies (20 atoms, 90 k-points, bands at 4 k-points): 29 s on 4 vCPUs (AMD EPYC).", "Our DFT code, r²SCAN DFPT Γ-point phonons, permittivity and Born charges with their ground state (20 atoms, 45 k-points, further k-points of its own for the field's response): 28 s on 16 vCPUs (AMD EPYC).", "pydefect, finite-size charge corrections, 20 runs: 2 to 4 s each on 4 vCPUs (AMD EPYC), summing to 56 s.", "Its runs, timed or not, include those on the perfect crystal, and the semilocal search for the defect's structures."]}}